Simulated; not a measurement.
{"formula": "Zn3Al2Se6", "space_group": "R3", "property": "lattice thermal conductivity", "of": {"temperature_K": 300}, "method": {"name": "the phonons' Boltzmann equation with three-phonon, four-phonon and isotope scattering, and wave-like tunnelling between branches, on forces from r²SCAN", "program": "The DFT code, phono3py 4.13 and FourPhonon 1.3, with our own scripts for the force constants", "known_error": "In our test of r²SCAN near 300 K on 44 crystals that are bonded in three dimensions, it lay typically 13% above single crystals' measured values and 50% above polycrystals', and one in ten was off by a factor of 2."}, "notes": ["The crystal is taken as perfectly ordered, and any mixing of its elements on one kind of site, as in a solid solution, would usually lower the conductivity, and greatly if their masses differ widely.", "The conductivity is a mean over directions, for the perfect lattice as it is at 0 K, whether or not that survives to this temperature.", "The force constants were fitted to the forces in 128 randomly displaced supercells, with Born charges found by perturbation theory with r²SCAN.", "The strongest bonds set the cubic forces' share, which says little of a loosely held atom.", "The carriers' medians are weighted by the heat that each mode carries, and that of the free path needn't be the product of the other two. These medians follow whichever modes still carry the heat, so more scattering can raise them.", "Branches are counted from the lowest at each wavevector.", "The phonons' mesh has 729 wavevectors, and a listed mode's share of the heat is that of all its equivalent wavevectors together. The modes nearest Γ also stand for the longer waves that the mesh misses, so their shares, and those of the lowest frequencies, depend on the mesh.", "Tunnelling between branches is in the conductivity, and is left out of the shares of the heat and of the medians.", "An element's sites are numbered in the order in which the structure lists them.", "Wavevectors q are in the reciprocal axes of the conventional cell.", "The remaining notes are on the crystal's structure and ground state.", "The gap in r²SCAN is typically 20 to 30% too narrow, by our tests."], "structure": {"cell": {"a": 6.871, "c": 19.322}, "sites": [["Zn", "9b", 0.0058, 0.3153, 0], ["Al", "3a", 0, 0, 0.1646], ["Al", "3a", 0, 0, 0.501], ["Se", "3a", 0, 0, 0.29], ["Se", "3a", 0, 0, 0.6267], ["Se", "3a", 0, 0, 0.9476], ["Se", "9b", 0.0031, 0.3348, 0.1273]], "relaxed_in": "r²SCAN", "starting_structure": "a calculated one, made by putting other elements into a structure from the Materials Project or the Crystallography Open Database and relaxing it with the learned potential PET-OMat"}, "values": {"conductivity_W_per_m_K": 6.6, "conductivity_by_axis_W_per_m_K": {"a": 6.4, "b": 6.4, "c": 7.0}, "isotopically_pure_conductivity_W_per_m_K": 6.8, "conductivity_in_100_nm_grains_W_per_m_K": 2.9, "conductivity_by_axis_within_one_100_nm_grain_W_per_m_K": {"a": 2.9, "b": 2.9, "c": 2.9}, "frequency_below_which_heat_is_carried_in_100_nm_grains_cm-1": {"50%": 48, "90%": 96}, "percent_of_heat_by_the_lowest_three_branches_in_100_nm_grains": 77, "lattice_thermal_diffusivity_mm2_per_s": 4.1, "isochoric_heat_capacity_MJ_per_m3_K": 1.6, "heat_carriers": {"median_free_path_nm": 140, "median_speed_km_per_s": 2.2, "median_lifetime_ps": 58, "percent_of_heat_capacity_that_carries_half_the_heat": 0.61}, "frequency_below_which_heat_is_carried_cm-1": {"50%": 35, "90%": 64}, "percent_of_heat_by_frequency_cm-1": {"0 to 20": 20, "20 to 30": 22, "30 to 40": 18, "40 to 50": 17, "50 to 60": 10, "60 to 70": 3, "70 to 80": 2, "80 to 90": 2, "90 to 100": 2, "over 100": 4}, "percent_of_heat_by_branch": {"1": 33, "2": 34, "3": 23, "4": 1, "5": 1, "6": 1, "7 to 33": 8}, "modes_that_carry_the_most_heat": [{"branch": 2, "at": "q = (1/9, 0, 0)", "equivalent_wavevectors": 6, "frequency_cm-1": 15, "speed_km_per_s": 2.3, "lifetime_ps": 290, "percent_of_heat": 5.6}, {"branch": 3, "at": "q = (1/9, 0, 0)", "equivalent_wavevectors": 6, "frequency_cm-1": 25, "speed_km_per_s": 3.9, "lifetime_ps": 100, "percent_of_heat": 5.5}, {"branch": 1, "at": "q = (1/9, 0, 0)", "equivalent_wavevectors": 6, "frequency_cm-1": 14, "speed_km_per_s": 2.3, "lifetime_ps": 280, "percent_of_heat": 5.2}, {"branch": 3, "at": "q = (0, 1/9, 1/3)", "equivalent_wavevectors": 6, "frequency_cm-1": 35, "speed_km_per_s": 3.9, "lifetime_ps": 60, "percent_of_heat": 2.9}, {"branch": 1, "at": "q = (1/9, 0, 1/3)", "equivalent_wavevectors": 6, "frequency_cm-1": 19, "speed_km_per_s": 2.2, "lifetime_ps": 180, "percent_of_heat": 2.8}, {"branch": 3, "at": "q = (1/9, 0, 1/3)", "equivalent_wavevectors": 6, "frequency_cm-1": 35, "speed_km_per_s": 3.9, "lifetime_ps": 58, "percent_of_heat": 2.7}, {"branch": 2, "at": "q = (1/9, 0, 1/3)", "equivalent_wavevectors": 6, "frequency_cm-1": 23, "speed_km_per_s": 2.6, "lifetime_ps": 110, "percent_of_heat": 2.4}, {"branch": 1, "at": "q = (0, 1/9, 1/3)", "equivalent_wavevectors": 6, "frequency_cm-1": 19, "speed_km_per_s": 2.2, "lifetime_ps": 160, "percent_of_heat": 2.4}], "heat_capacity_weighted_anharmonic_linewidth_percent_of_frequency": 1.3, "cubic_forces_at_classical_thermal_displacements_percent_of_harmonic": 19, "four_phonon_percent_of_heat_carrying_phonons_scattering": 8, "tunnelling_percent_of_conductivity": 1}, "ground_state": {"method": "r²SCAN", "program": "dft", "energy_above_hull_meV_per_atom": 21, "magnetic_order": "none"}, "notes_on_the_results": {"notes": ["The conductivity would be 9% higher without four-phonon scattering, and 1% lower in the relaxation-time approximation.", "Our own correction for the longest sound waves, which phono3py's mesh samples poorly, gives 16% of the conductivity.", "The grains' walls are taken to scatter every phonon. The conductivity in grains includes 0.10 W/(m K) of tunnelling, which was calculated again with the walls' scattering added to the modes' widths. The values by axis within one grain include tunnelling.", "By the fitted force constants, the lowest optical mode at Γ is 61 cm⁻¹, moving the atoms mostly perpendicular to c, with 65% of its kinetic energy on Se (47% on Se4 and 12% on Se3) and 27% on Zn; and the lowest mode of the waves that double the cell, at q = (0, 0, 3/2), is 44 cm⁻¹, moving the atoms mostly perpendicular to c, with 52% of its kinetic energy on Se (20% on Se3 and 16% on Se2) and 48% on Zn. A mode can be low because its atoms are heavy, so these shares needn't show which atom is held most loosely.", "A separate calculation of its harmonic spectrum, by frozen waves, found no imaginary mode at its own wavevectors."]}, "run_times": {"this_property": ["Drawing of randomly displaced supercells: 1 s on 4 vCPUs (AMD EPYC).", "r²SCAN single point, 118 runs: from 9 s (33 atoms, 12 k-points) to 27 s (55 atoms, 12 k-points) on 16 vCPUs (AMD EPYC), summing to 32 min.", "r²SCAN single point, 14 runs (33 atoms, 9 k-points): 14 to 30 s each on 4 vCPUs, summing to 5.8 min.", "r²SCAN DFPT permittivity and Born charges with their ground state (11 atoms, 4×4×4 k-mesh, further k-points of its own for the field's response): 51 s on 16 vCPUs (AMD EPYC).", "phono3py and FourPhonon, phonon Boltzmann transport with three-phonon scattering and randomly sampled four-phonon processes, after a fit of force constants to given forces (11 atoms, 729 three-phonon q-points): 3.0 min on 16 vCPUs (Intel Xeon).", "Together these used 10 vCPU-hours."]}}